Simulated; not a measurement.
{"formula": "BiSbO4", "space_group": "P2_1/c", "property": "effective masses", "method": {"name": "r²SCAN without spin–orbit coupling or phonons, as the bare bands' conductivity masses, averaged over each edge's carriers at 300 K", "program": "The DFT code and BoltzTraP2 26.3.1", "known_error": "Without spin–orbit coupling, masses in compounds of Tl, Pb, Bi, Po or At can be far off, and in our tests on two lead chalcogenides were about four times the measured ones or more."}, "notes": ["A carrier's mass is the harmonic mean over directions.", "The distance to the next band is the least at one k-point, among the states within 0.1 eV of the edge.", "Spin–orbit coupling on its heavy atoms can change the masses markedly.", "Coordinates of k are in the reciprocal axes of the conventional cell.", "The remaining notes are on the crystal's structure and ground state.", "With spin–orbit coupling a gap in r²SCAN is usually too narrow, so it needn't be nearer the real one than the gap without."], "caution": "The crystal's structure or ground state is in some doubt; see the notes after the results.", "values": {"electron_mass_mₑ": 0.4, "electron_masses_by_direction_mₑ": {"along [101]": 0.37, "along b": 0.38, "along [10−1]": 0.46}, "electron_density_of_states_mass_mₑ": 0.39, "effective_density_of_conduction_states_at_300_K_per_cm3": 6.2e+18, "conduction_bottom_at": "zone-boundary point k = (0.5, 0, 0)", "distance_to_the_next_conduction_band_eV": 1.06, "hole_mass_mₑ": 1.2, "hole_masses_by_direction_mₑ": {"at 5° from [101]": 0.74, "along b": 0.94, "at 3° from [10−1]": 5.8}, "hole_density_of_states_mass_mₑ": 1.9, "effective_density_of_valence_states_at_300_K_per_cm3": 6.7e+19, "valence_top_at": "zone-boundary point k = (0.5, 0, 0)", "distance_to_the_next_valence_band_eV": 0.55}, "structure": {"cell": {"a": 5.947, "b": 5.053, "c": 5.757, "beta": 107.1}, "sites": [["Bi", "2a", 0, 0, 0], ["Sb", "2d", 0.5, 0, 0.5], ["O", "4e", 0.1843, 0.1424, 0.3966], ["O", "4e", 0.3788, 0.7223, 0.6926]], "relaxed_in": "r²SCAN", "starting_structure": "a calculated one from the Alexandria database"}, "ground_state": {"method": "r²SCAN", "program": "dft", "energy_above_hull_meV_per_atom": 89, "magnetic_order": "none"}, "notes_on_the_results": {"notes": ["The remaining notes are on the crystal's structure and ground state.", "The crystal lies 89 meV per atom above another structure of this formula, a measured one (COD 1558107) in space group C2/c.", "Without spin–orbit coupling, a wide gap in r²SCAN of an oxide of Bi is typically within about 10% of the measured edge of absorption."]}, "run_times": {"this_property": ["r²SCAN single point with band energies, 2 runs (12 atoms, 60 k-points): 9 s (bands at 1 k-point) and 16 s (bands at 90 k-points) on 4 vCPUs (Intel Xeon).", "r²SCAN single point with band energies, 4 runs (12 atoms, 60 k-points): from 4 s (bands at 271 k-points) to 18 s (bands at 320 k-points) on 16 vCPUs, summing to 31 s.", "BoltzTraP2, band interpolation and Boltzmann transport (12 atoms, 3 bands, 589 irreducible k-points): 7 s on 4 vCPUs (Intel Xeon).", "Together these used 10 vCPU-minutes."]}}